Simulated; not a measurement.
{"formula": "HfPt", "space_group": "Cmcm", "property": "relaxed structure and ground state", "method": {"name": "optB88-vdW", "program": "VASP 6.6.1", "in_general": "The crystal is relaxed with density functional theory in VASP, a plane-wave PAW code, using optB88-vdW, a nonlocal van der Waals functional, with spin. DFT starts from a learned potential's guess (PET-MAD or PET-OMat) where that lies near the starting structure, and from the starting structure too where the guess goes far. A few collinear magnetic orders are tried wherever a moment survives, and the relaxation keeps the starting symmetry unless such an order lowers it. All this is at 0 K, for perfectly ordered crystals, without zero-point energy, spin–orbit coupling or a Hubbard U. VASP gives the energies, forces and stresses, and our own optimiser moves the atoms and the cell, with the stress corrected for the finite cutoff."}, "values": {"volume_Å3_per_atom": 18.86, "density_g_per_cm3": 16.45, "formation_energy_eV_per_atom": -1.174, "band_gap_eV": 0.0, "magnetic_order": "none"}, "structure": {"cell": {"a": 3.409, "b": 10.336, "c": 4.282}, "sites": [["Hf", "4c", 0, 0.1422, 0.25], ["Pt", "4c", 0, 0.4062, 0.25]], "relaxed_in": "optB88-vdW", "starting_structure": "a calculated one from the Materials Project", "before_relaxation": {"space_group": "Cmcm", "cell": {"a": 3.37, "b": 10.32, "c": 4.263}, "sites": [["Hf", "4c", 0, 0.1423, 0.25], ["Pt", "4c", 0, 0.4069, 0.25]]}}, "notes_on_the_results": {"notes": ["Relaxed HfPt: space group Cmcm, 4 atoms in the primitive cell, 18.86 Å³ per atom, 16.45 g/cm³", "Neighbours: Hf has 7 Pt (1 at 2.73, 4 at 2.78 and 2 at 2.98 Å) and 6 Hf (2 at 3.41 and 4 at 3.53 Å). Pt has 7 Hf (1 at 2.73, 4 at 2.78 and 2 at 2.98 Å) and 2 Pt at 2.89 Å.", "Formation energy: −1.174 eV per atom, from hcp Hf (space group P6_3/mmc) and fcc Pt (space group Fm-3m).", "Magnetism: no moments. No lower state came from starting with parallel spins.", "Band gap (optB88-vdW): none, so it is a metal. The density of states at the Fermi level, averaged over about 0.1 eV, is 0.42 per eV per atom."]}, "run_times": {"this_calculation": ["VASP, optB88-vdW single point, 3 runs (4 atoms, light settings): from 28 s (72 k-points, spin-polarised) to 42 s (324 k-points) on 16 vCPUs, summing to 1.9 min.", "The learned potential PET-OMat, finite-difference Hessian to precondition DFT's relaxation, 2 runs (4 atoms): 12 to 14 s each on 4 vCPUs (AMD EPYC).", "VASP, optB88-vdW relaxation, 2 runs (4 atoms, 4 steps): 99 s (240 k-points) and 5.5 min (1,536 k-points) on 16 vCPUs (AMD EPYC).", "VASP, optB88-vdW single point with band energies (4 atoms, 576 k-points, bands at 256 k-points): 1.7 min on 16 vCPUs (Intel Xeon).", "Together these used 2.9 vCPU-hours."]}}